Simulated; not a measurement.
{"formula": "CsKSnSe2S", "space_group": "C2/m", "property": "orbital make-up of the electronic states", "method": {"name": "r²SCAN+rVV10, with Löwdin's projections of the states", "program": "our DFT code", "known_error": "In our tests on 61 crystals, our DFT code and VASP agreed within 0.05 eV on a centre and 1 point on a share nine times in ten, but another choice of orbitals often changes a share by 10 to 60% of itself, and typically moves a centre by 0.1 eV, or by 0.3 for an early metal's d and 0.7 for a metal's p."}, "notes": ["Our DFT code projects the states on free atoms' orbitals, made orthogonal by Löwdin's method, and our own script averages over energy, so counts and shares are approximate.", "A shell's centre is the mean energy of the middle 80% of its filled states, over all its element's atoms, and its marks are the means around their 10% and 90% points. Its count includes its share of the bonds, so a formally empty shell has one too.", "Energies are from the valence-band top, and states are counted down to −17 eV. A shell may have gaps between its marks, so its centre is a mean and needn't be a level. Weight in a distant band can pull a mark far out, and the centre too.", "The shares of the highest filled and the lowest empty state are means over any states that are degenerate with them. Those within 0.3 eV can differ, since a flatter band nearby can outweigh that state.", "The rest of the states lies in shells that aren't named, such as most elements' outer s, or in no orbital, as between the atoms. At the lowest empty state it is so large that the named shells are a poor description. Most metals' empty p shells aren't projected on, so their neighbours' counts and shares take in part of that weight.", "The empty d shell of Cs isn't projected on, so the other atoms' shares take in part of that weight.", "These states are calculated without spin–orbit coupling, which would split Cs 5p, Se 4p and Sn 5p.", "The remaining notes are on the crystal's structure and ground state.", "The gap in r²SCAN+rVV10 is typically 20 to 30% too narrow, by our tests."], "values": {"filled_shells": {"Cs 5p": {"electrons_per_atom": 6.0, "centre_eV": -7.6, "lower_mark_eV": -7.7, "upper_mark_eV": -7.4}, "K 3p": {"electrons_per_atom": 6.0, "centre_eV": -13.05, "lower_mark_eV": -13.1, "upper_mark_eV": -12.9}, "Sn 5s": {"electrons_per_atom": 1.2, "centre_eV": -7.76, "lower_mark_eV": -13.2, "upper_mark_eV": -5.6}, "Sn 5p": {"electrons_per_atom": 2.1, "centre_eV": null, "lower_mark_eV": null, "upper_mark_eV": -1.9}, "Se 4p": {"electrons_per_atom": 4.9, "centre_eV": -0.94, "lower_mark_eV": -3.3, "upper_mark_eV": -0.2}, "S 3p": {"electrons_per_atom": 4.8, "centre_eV": -2.18, "lower_mark_eV": -4.9, "upper_mark_eV": -0.7}}, "shares_within_0.3_eV_of_the_valence_band_top_percent": {"Se 4p": 89, "S 3p": 8, "Sn 5p": 1, "the rest": 3}, "shares_within_0.3_eV_of_the_conduction_band_bottom_percent": {"Sn 5s": 32, "Se 4p": 25, "S 3p": 20, "Sn 5p": 4, "the rest": 19}, "shares_of_the_highest_filled_state_percent": {"Se 4p": 87, "S 3p": 10, "Sn 5p": 1, "the rest": 2}, "shares_of_the_lowest_empty_state_percent": {"Se 4p": 27, "Sn 5s": 19, "S 3p": 8, "the rest": 46}}, "structure": {"cell": {"a": 14.416, "b": 7.131, "c": 10.403, "beta": 128.48}, "sites": [["Cs", "4i", 0.201, 0, 0.8283], ["K", "4i", 0.4164, 0, 0.642], ["Sn", "4i", 0.1278, 0, 0.1962], ["Se", "4i", 0.1221, 0, 0.4277], ["Se", "4i", 0.3231, 0, 0.2588], ["S", "4g", 0, 0.2548, 0]], "relaxed_in": "r²SCAN+rVV10", "starting_structure": "a calculated one from the Open Quantum Materials Database"}, "ground_state": {"method": "r²SCAN+rVV10", "program": "our DFT code", "energy_above_hull_meV_per_atom": 4, "magnetic_order": "none"}, "notes_on_the_results": {"notes": ["Part of Sn 5p lies far down, among the s bands, which pull its lower mark down to −12.0 eV, and can pull its centre too, which comes out at −4.96 eV, so neither is given as a value.", "The highest energy at which Cs 5p holds most of the states is −7.45 eV, and the next band begins 0.90 eV above that. The highest energy at which K 3p holds most of the states is −12.90 eV, and the next band begins 0.70 eV above that.", "The remaining notes are on the crystal's structure and ground state.", "The crystal's relaxation began in space group P-1 with 12 atoms in the primitive cell, and ended within 0.03 Å of the higher symmetry of space group C2/m."]}, "run_times": {"this_property": ["Our DFT code, r²SCAN+rVV10 single point with density of states (12 atoms, 48 k-points, 504-point k-mesh for the density of states): 2.0 min on 16 vCPUs (Intel Xeon)."]}}